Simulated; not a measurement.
{"material": "amorphous Nb₂Sr₂O₇ on Si", "family": "amorphous insulators on silicon, germanium and other cubic channels", "design": {"channel": "Si", "host": "Sr", "guest": "Nb", "share": 0.5, "nitrogen": 0}, "what": "one cell of amorphous Nb₂Sr₂O₇", "formula": "Nb18Sr18O63", "method": "Quenched from the melt with the learned potential PET-MAD, which also gave the vibrations, and relaxed with its cell in r²SCAN (our DFT code). The gap with vibrations is from one snapshot, so its difference from the gap at rest is noisy. A gap is at Γ. It passes over one filled level for every 20 anions, and up to as many empty ones that are spread over fewer than ten atoms. The number of empty levels that are passed over is 2 in r²SCAN, 0 in HSE06, and in dielectric-dependent PBE0 0 at rest and 1 in the snapshot. So those four gaps may not all end on the same level. With no empty level passed over in each, and the same filled ones, the gaps would be 4.04, 5.13, 6.39 and 6.04 eV. Our DFT code is version 0.2.0, and VASP is version 6.6.1, in our patched build r10. PET-MAD gives forces in two ways, as the gradient of its energy and by a quicker direct prediction, which needn't agree with it. This cell was quenched with the gradient, and the glasses in the method's own check against measurements with the direct forces. The optical permittivity is from r²SCAN in VASP.", "check_against_measurements": {"summary": "This method failed its check, against internal photoemission from one group on 12 channels and photoemission from seven groups on silicon. Between channels, a change in the insulator's conduction edge over the channel's valence edge was 0.68 eV off (root mean square), where 0.5 was allowed and predicting no change gives 0.70. A change of insulator was 0.69 eV off for electrons, against 0.64, and 0.87 for holes, against 0.92. Without silica, both were about twice as far off as predicting no change. Against internal photoemission, the conduction edges of insulators other than silica lay 0.5 eV too low on silicon, on average, and 0.5 eV too high on germanium. Barriers for holes were 0.7 eV too high on average, and Al₂O₃'s and HfO₂'s on silicon 0.9 to 2.3 eV too high. Nine of the alloy channels weren't compared, SiGe among them. The channel's gap, which the barrier for electrons subtracts, is unchecked, as are the density, the permittivity and the bonds.", "properties": {}}, "caveats": ["By our own rule, a cell is partly crystallised if its cations' strongest Bragg peak is over half a perfect crystal's. Glassy ones have 0.15 to 0.4 of it, and some lie between.", "The hybrid's gaps of these glasses can miss those of real films by about 2 eV either way. Silica's is 9.9 eV against a measured 8.9 (Afanas'ev and Stesmans, 2000)."], "quench_ps": 13.8, "partly_crystallised": false, "density_g_cm3": 4.132, "optical_permittivity_zz": 3.307, "gap_ev": {"r2scan": 4.169, "hse06": 5.128, "dielectric_dependent_pbe0": 6.389, "dielectric_dependent_pbe0_with_vibrations": 6.229}, "cations": {"Nb": {"anions_around": 5.167, "median_bond_angstrom": 1.902}, "Sr": {"anions_around": 6.278, "median_bond_angstrom": 2.535}}, "largest_force_left_ev_angstrom": 0.051, "structure_from_learned_potential": {"lattice_angstrom": [[11.984, 0.0, 0.0], [0.0, 11.984, 0.0], [0.0, 0.0, 11.984]], "sites_fractional": [["Sr", 0.574, 0.1295, 0.698], ["Sr", 0.2156, 0.6783, 0.8309], ["O", 0.3718, 0.1816, 0.6432], ["Nb", 0.6381, 0.1843, 0.412], ["Nb", 0.3964, 0.1842, 0.9583], ["O", 0.1621, 0.9386, 0.4119], ["Sr", 0.6882, 0.1541, 0.0387], ["Nb", 0.6643, 0.5839, 0.7751], ["O", 0.6085, 0.2618, 0.539], ["O", 0.9748, 0.0032, 0.3072], ["Sr", 0.7563, 0.611, 0.0577], ["O", 0.4237, 0.5756, 0.3192], ["O", 0.0131, 0.751, 0.8093], ["Nb", 0.1676, 0.8814, 0.2579], ["O", 0.3247, 0.5023, 0.5315], ["O", 0.1009, 0.968, 0.9136], ["O", 0.9635, 0.9888, 0.5417], ["Sr", 0.8813, 0.8277, 0.349], ["O", 0.2967, 0.8068, 0.249], ["O", 0.3461, 0.0401, 0.0465], ["Nb", 0.6914, 0.8737, 0.1351], ["Sr", 0.943, 0.9799, 0.04], ["O", 0.7839, 0.21, 0.7199], ["O", 0.9821, 0.3739, 0.6035], ["O", 0.2396, 0.4807, 0.8553], ["O", 0.2331, 0.996, 0.6624], ["O", 0.1573, 0.5449, 0.3417], ["O", 0.7119, 0.9514, 0.0007], ["Nb", 0.2738, 0.4185, 0.9955], ["O", 0.3504, 0.5184, 0.0807], ["Sr", 0.7725, 0.3825, 0.5942], ["O", 0.6903, 0.8918, 0.3059], ["Nb", 0.063, 0.3934, 0.7302], ["O", 0.0567, 0.775, 0.2546], ["Nb", 0.9248, 0.6268, 0.8277], ["Sr", 0.3459, 0.013, 0.4826], ["Sr", 0.1834, 0.1984, 0.2008], ["Sr", 0.9452, 0.3472, 0.0377], ["O", 0.8109, 0.2787, 0.1878], ["Nb", 0.0552, 0.057, 0.4446], ["O", 0.8686, 0.1712, 0.9495], ["O", 0.6376, 0.5242, 0.9087], ["Sr", 0.3867, 0.4006, 0.7039], ["Sr", 0.1271, 0.3349, 0.4702], ["Nb", 0.4428, 0.0542, 0.1998], ["Sr", 0.0668, 0.5912, 0.1656], ["O", 0.4985, 0.1789, 0.12], ["O", 0.1955, 0.3229, 0.6787], ["O", 0.0577, 0.1424, 0.7347], ["O", 0.2993, 0.3544, 0.3287], ["O", 0.3626, 0.7288, 0.6813], ["O", 0.879, 0.0031, 0.7987], ["O", 0.1691, 0.1439, 0.5184], ["O", 0.5848, 0.4983, 0.6698], ["O", 0.1446, 0.9731, 0.1317], ["O", 0.648, 0.4902, 0.1862], ["Sr", 0.4909, 0.653, 0.5399], ["Nb", 0.6229, 0.8992, 0.4496], ["O", 0.9774, 0.3268, 0.838], ["O", 0.6367, 0.0376, 0.5226], ["Sr", 0.4727, 0.3843, 0.1996], ["O", 0.438, 0.7224, 0.9125], ["O", 0.7923, 0.1698, 0.3933], ["O", 0.3077, 0.0529, 0.2769], ["O", 0.4789, 0.849, 0.463], ["O", 0.5341, 0.1537, 0.899], ["O", 0.8322, 0.8066, 0.1465], ["O", 0.3107, 0.89, 0.8477], ["O", 0.5196, 0.9274, 0.1632], ["O", 0.7098, 0.7958, 0.5155], ["O", 0.6195, 0.7463, 0.0967], ["O", 0.3968, 0.3338, 0.8998], ["O", 0.9962, 0.1704, 0.1406], ["O", 0.8166, 0.5391, 0.728], ["O", 0.0535, 0.5486, 0.7444], ["O", 0.9486, 0.5674, 0.9662], ["O", 0.7953, 0.0485, 0.1811], ["Nb", 0.4439, 0.8083, 0.7872], ["Nb", 0.2297, 0.1423, 0.6987], ["O", 0.2816, 0.1403, 0.8544], ["O", 0.6228, 0.2984, 0.307], ["O", 0.0195, 0.2004, 0.3658], ["O", 0.3135, 0.2757, 0.0751], ["Nb", 0.8919, 0.1466, 0.2539], ["O", 0.7859, 0.6994, 0.8625], ["Nb", 0.7606, 0.4187, 0.2621], ["Nb", 0.9043, 0.1571, 0.7985], ["Sr", 0.4207, 0.711, 0.1188], ["Nb", 0.2314, 0.9301, 0.9797], ["O", 0.1341, 0.4128, 0.0672], ["O", 0.5918, 0.7208, 0.7365], ["O", 0.5213, 0.0864, 0.3416], ["O", 0.5324, 0.9364, 0.7566], ["Nb", 0.301, 0.5036, 0.3775], ["O", 0.777, 0.4563, 0.4073], ["O", 0.2207, 0.7821, 0.0221], ["Sr", 0.7181, 0.879, 0.8058], ["Sr", 0.0492, 0.9283, 0.7196], ["O", 0.8796, 0.4954, 0.1877]]}, "structure_after_r2scan": {"lattice_angstrom": [[11.768, -0.34, -0.127], [-0.34, 11.936, 0.179], [-0.127, 0.179, 12.194]], "sites_fractional": [["Sr", 0.5705, 0.1324, 0.6892], ["Sr", 0.2002, 0.6648, 0.8391], ["O", 0.3711, 0.1971, 0.6292], ["Nb", 0.634, 0.1887, 0.4025], ["Nb", 0.3818, 0.1827, 0.9367], ["O", 0.1706, 0.9532, 0.4118], ["Sr", 0.673, 0.1347, 0.0262], ["Nb", 0.6573, 0.5767, 0.8084], ["O", 0.6146, 0.2637, 0.5286], ["O", 0.9805, 0.0026, 0.3022], ["Sr", 0.7737, 0.6252, 0.0777], ["O", 0.41, 0.5682, 0.2752], ["O", 0.0102, 0.7523, 0.8025], ["Nb", 0.1756, 0.889, 0.2622], ["O", 0.3778, 0.5009, 0.5135], ["O", 0.0948, 0.9609, 0.9129], ["O", 0.9629, 0.9753, 0.5296], ["Sr", 0.8878, 0.8259, 0.358], ["O", 0.3061, 0.8246, 0.2432], ["O", 0.3403, 0.0294, 0.0302], ["Nb", 0.6942, 0.8758, 0.147], ["Sr", 0.9403, 0.9859, 0.0378], ["O", 0.7757, 0.2136, 0.7239], ["O", 0.9595, 0.3701, 0.6346], ["O", 0.2141, 0.4556, 0.8483], ["O", 0.2231, 0.0084, 0.639], ["O", 0.1701, 0.485, 0.3442], ["O", 0.716, 0.937, 0.0029], ["Nb", 0.2691, 0.4077, 0.9886], ["O", 0.3639, 0.5162, 0.0466], ["Sr", 0.7582, 0.3944, 0.608], ["O", 0.6899, 0.8849, 0.3185], ["Nb", 0.0707, 0.3934, 0.7402], ["O", 0.0713, 0.7683, 0.2844], ["Nb", 0.9228, 0.6247, 0.8348], ["Sr", 0.3591, 0.0312, 0.472], ["Sr", 0.186, 0.2375, 0.2199], ["Sr", 0.9486, 0.3494, 0.0371], ["O", 0.8168, 0.281, 0.1868], ["Nb", 0.0553, 0.0568, 0.4384], ["O", 0.8583, 0.1686, 0.9449], ["O", 0.6361, 0.5157, 0.9445], ["Sr", 0.3872, 0.3989, 0.6955], ["Sr", 0.0505, 0.3609, 0.4661], ["Nb", 0.4341, 0.0654, 0.1835], ["Sr", 0.096, 0.5939, 0.1763], ["O", 0.4894, 0.1934, 0.1055], ["O", 0.1882, 0.34, 0.6537], ["O", 0.0531, 0.149, 0.7213], ["O", 0.3555, 0.3379, 0.3134], ["O", 0.3604, 0.7016, 0.7183], ["O", 0.8747, 0.0071, 0.7961], ["O", 0.1601, 0.1698, 0.5037], ["O", 0.5832, 0.4885, 0.6984], ["O", 0.133, 0.9445, 0.1218], ["O", 0.6814, 0.5129, 0.2237], ["Sr", 0.4973, 0.6646, 0.5777], ["Nb", 0.6153, 0.8961, 0.4543], ["O", 0.0017, 0.3105, 0.8533], ["O", 0.6044, 0.0408, 0.5113], ["Sr", 0.5032, 0.405, 0.1732], ["O", 0.4729, 0.7832, 0.9395], ["O", 0.782, 0.1506, 0.3808], ["O", 0.2915, 0.0583, 0.2549], ["O", 0.4677, 0.8422, 0.4596], ["O", 0.5206, 0.1457, 0.8852], ["O", 0.8392, 0.8146, 0.1602], ["O", 0.2875, 0.8768, 0.8403], ["O", 0.5369, 0.9592, 0.1545], ["O", 0.6895, 0.7976, 0.5411], ["O", 0.6199, 0.7407, 0.1288], ["O", 0.4008, 0.3383, 0.8987], ["O", 0.9999, 0.1718, 0.1383], ["O", 0.8057, 0.5359, 0.7489], ["O", 0.0425, 0.5481, 0.7483], ["O", 0.9614, 0.5682, 0.9712], ["O", 0.7906, 0.0433, 0.1761], ["Nb", 0.4326, 0.8185, 0.8012], ["Nb", 0.2184, 0.1562, 0.6669], ["O", 0.2731, 0.1513, 0.827], ["O", 0.6375, 0.3091, 0.3007], ["O", 0.0078, 0.2009, 0.3586], ["O", 0.2837, 0.256, 0.0507], ["Nb", 0.8903, 0.1464, 0.2458], ["O", 0.786, 0.6945, 0.8788], ["Nb", 0.7883, 0.4169, 0.2734], ["Nb", 0.9007, 0.1628, 0.7978], ["Sr", 0.417, 0.7127, 0.1211], ["Nb", 0.2205, 0.9135, 0.9821], ["O", 0.1437, 0.4167, 0.0827], ["O", 0.5847, 0.7083, 0.7647], ["O", 0.506, 0.1051, 0.3257], ["O", 0.5276, 0.9317, 0.7367], ["Nb", 0.3279, 0.4758, 0.3691], ["O", 0.8397, 0.427, 0.4167], ["O", 0.2132, 0.76, 0.0225], ["Sr", 0.7121, 0.8717, 0.8165], ["Sr", 0.0447, 0.9344, 0.7195], ["O", 0.9071, 0.4933, 0.1931]]}, "run_times": ["r²SCAN and HSE06 on the channel's crystal in our DFT code (8 atoms): 26 s on 16 vCPUs (Intel Xeon).", "melt and quench of the insulator on the channel with PET-MAD, 10 runs (214 atoms): 796 to 1,332 s each on 16 vCPUs (AMD EPYC, Intel Xeon).", "r²SCAN relaxation of the stack in our DFT code, 10 runs (214 atoms): 146 to 898 s each on 16 vCPUs (AMD EPYC, Intel Xeon).", "melt, quench and vibrations of the glass with PET-MAD, on its energy's gradient, 6 runs (99 atoms): 1,878 to 2,005 s each on 4 vCPUs (Intel Xeon).", "r²SCAN relaxation of the glass in our DFT code, 6 runs (99 atoms): 214 to 676 s each on 16 vCPUs (AMD EPYC).", "levels of the glass in our DFT code, once with HSE06 and twice with dielectric-dependent PBE0, 6 runs (99 atoms): 211 to 441 s each on 16 vCPUs (AMD EPYC, Intel Xeon)."]}